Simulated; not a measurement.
{"formula": "Ba2CaPd3Bi4", "space_group": "P-4m2", "property": "electric field gradients and quadrupole couplings", "method": {"name": "r²SCAN+rVV10", "program": "our DFT code", "known_error": "In our tests on 74 crystals, 83 quadrupole couplings of various elements lay typically 10% from the measured ones, and within 25% four times in five, though small ones can be far off."}, "notes": ["The gradients are for atoms at rest. Vzz is the tensor's principal value of largest size. A coupling is the size of eQVzz/h, for the isotope's tabulated quadrupole moment Q (Stone, IAEA, INDC(NDS)-0833, 2021, and for Bi arXiv:2503.19488). A site's number counts its element's sites in the structure's order. The gradients are calculated with harder PAW data than usual, which can change the gradients at elements other than Bi by about a tenth.", "Spin–orbit coupling is left out, which can move the gradients at and beside Bi. In our tests it moved some heavy elements' by next to nothing, and Bi's in Bi₂Se₃ by over half."], "caution": "Some of these results are doubtful; see the notes after them.", "values": {"sites": {"Ba": {"Vzz_1e21_V_per_m2": 5.17, "asymmetry": 0.09, "isotope": "137Ba", "quadrupole_coupling_size_MHz": 29.5, "highest_NQR_line_MHz": 14.8}, "Ca": {"Vzz_1e21_V_per_m2": -0.12, "asymmetry": 0.0, "isotope": "43Ca", "quadrupole_coupling_size_MHz": 0.114, "highest_NQR_line_MHz": 0.024}, "Pd1": {"Vzz_1e21_V_per_m2": -0.85, "asymmetry": 0.0, "isotope": "105Pd", "quadrupole_coupling_size_MHz": 13.6, "highest_NQR_line_MHz": 4.07}, "Pd2": {"Vzz_1e21_V_per_m2": -3.69, "asymmetry": 0.23, "isotope": "105Pd", "quadrupole_coupling_size_MHz": 58.9, "highest_NQR_line_MHz": 17.5}, "Bi1": {"Vzz_1e21_V_per_m2": -42.8, "asymmetry": 0.0, "Vzz_axis": "along c", "isotope": "209Bi", "quadrupole_coupling_size_MHz": 437, "highest_NQR_line_MHz": 72.8}, "Bi2": {"Vzz_1e21_V_per_m2": -50.8, "asymmetry": 0.0, "Vzz_axis": "along c", "isotope": "209Bi", "quadrupole_coupling_size_MHz": 519, "highest_NQR_line_MHz": 86.4}, "Bi3": {"Vzz_1e21_V_per_m2": -53.1, "asymmetry": 0.39, "Vzz_axis": "at right angles to c", "isotope": "209Bi", "quadrupole_coupling_size_MHz": 542, "highest_NQR_line_MHz": 89.3}}}, "structure": {"cell": {"a": 4.841, "c": 12.039}, "sites": [["Ba", "2g", 0, 0.5, 0.2638], ["Ca", "1a", 0, 0, 0], ["Pd", "1b", 0.5, 0.5, 0], ["Pd", "2g", 0, 0.5, 0.6164], ["Bi", "1c", 0.5, 0.5, 0.5], ["Bi", "1d", 0, 0, 0.5], ["Bi", "2g", 0, 0.5, 0.8468]], "relaxed_in": "r²SCAN+rVV10", "starting_structure": "a calculated one from the Alexandria database"}, "ground_state": {"method": "r²SCAN+rVV10", "program": "our DFT code", "energy_above_hull_meV_per_atom": 57, "magnetic_order": "none"}, "notes_on_the_results": {"notes": ["By Löwdin's projections, Bi1's p orbital along the axis of Vzz holds 1.23 electrons, and the two across it 1.02 each on average; Bi2's p orbital along the axis of Vzz holds 1.25 electrons, and the two across it 1.01 each on average; Bi3's p orbital along the axis of Vzz holds 1.38 electrons, and the two across it 1.20 each on average. These counts move charge from anions to cations, so they compare only between sites with like neighbours, and to about 0.03 electron. In our tests such counts followed large changes of a gradient, but not always those of about 10%.", "The gradient at Pd1 and Pd2 is what is left of large parts that cancel. In our repeats of gradients over 0.3 × 10²¹ V/m² that passed our other checks, our DFT code's and VASP's sizes differed by over a quarter at 3 of 36 sites of Pd and 12 of 55 of Pt.", "At Ba, Ca, Pd1 and Pd2, a coarser mesh of k-points may change the gradient by up to a quarter, or by 0.04 × 10²¹ V/m² where it is small."]}, "run_times": {"this_property": ["Our DFT code, r²SCAN+rVV10 single point with electric field gradients, 2 runs (10 atoms, 800 eV cutoff): 77 s (726 k-points) and 2.0 min (1,440 k-points) on 16 vCPUs (AMD EPYC).", "Our DFT code, r²SCAN+rVV10 single point (10 atoms, 300 k-points): 54 s on 4 vCPUs (AMD EPYC).", "Together these used 57 vCPU-minutes."]}}